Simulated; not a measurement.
{"series": "A molecule parts over two of the surface's atoms (the proton's relay: none; the surface: amorphous HfO₂ with 6.7 F per nm²; the site: 2; the cation's halogens: F₄; the atoms to which its halves are drawn: Hf and O)", "what_changes": "the etchant", "about": "These values are gathered from the members' own records, and the series may have further members that aren't given here. A pair of members is compared in the methods that have both. The methods disagree on it if two put it in opposite orders, each by more than any stated margin, and it's otherwise too close to tell if one is within that margin. Signs are counted likewise. A percentage is null where the mean size is within the margin. Agreement between methods doesn't show that they're right.", "quantities": [{"quantity": "the adsorption energy, in eV", "methods_and_checks": ["Plane-wave PAW DFT on slabs in the DFT code, with no zero-point terms. A learned potential proposed the structures, r²SCAN+rVV10 converged them, and any other method is a single point on those. This sort of step hasn't been checked against measurements. Where 17 saddles from the same search were set against experiments, mostly for small molecules on silicon and metals, r²SCAN+rVV10's energy from the gas was off by 0.38 eV on average (70% of their mean size), and too low in 16. RPBE has no dispersion term, so can put a state that dispersion binds, as it does a large adsorbed molecule, far too high. The methods' agreement is therefore also counted without it."], "members": [{"member": "HCl", "note": "Its own record lists a doubt. Its path starts with one bond already parted, for which no saddle was located. In its path's product the new halogen lies nearer to a second cation, Hf79.", "r²SCAN+rVV10": -0.71, "HSE06-D3(BJ)": -0.7, "rev-vdW-DF2": -0.58, "RPBE": -0.18, "ωB97M-V": -0.56}, {"member": "HF", "note": "Its own record lists a doubt. Its path starts with one bond already parted, for which no saddle was located. Its path starts after some of the surface's atoms have changed their bonds, whose barrier wasn't calculated. In its path's product the new halogen lies nearer to a second cation, Hf79.", "r²SCAN+rVV10": -1.16, "HSE06-D3(BJ)": -1.06, "rev-vdW-DF2": -0.98, "RPBE": -0.64, "ωB97M-V": -1.03}], "agreement": {"margin": 0.03, "all methods but RPBE": {"on_each_member's_sign": {"agree": 2, "disagree": 0}, "on_each_pair's_order": {"agree": 1, "disagree": 0}}, "all methods": {"on_each_member's_sign": {"agree": 2, "disagree": 0}, "on_each_pair's_order": {"agree": 1, "disagree": 0}}, "HSE06-D3(BJ) against r²SCAN+rVV10": {"on_each_member's_sign": {"agree": 2, "disagree": 0}, "on_each_pair's_order": {"agree": 1, "disagree": 0}, "mean_difference": 0.055, "mean_absolute_difference_as_percent_of_the_mean_size": 5.9, "mean_absolute_difference_in_changes_between_members_as_percent_of_their_mean_size": 20.0}, "rev-vdW-DF2 against r²SCAN+rVV10": {"on_each_member's_sign": {"agree": 2, "disagree": 0}, "on_each_pair's_order": {"agree": 1, "disagree": 0}, "mean_difference": 0.155, "mean_absolute_difference_as_percent_of_the_mean_size": 16.6, "mean_absolute_difference_in_changes_between_members_as_percent_of_their_mean_size": 11.1}, "ωB97M-V against r²SCAN+rVV10": {"on_each_member's_sign": {"agree": 2, "disagree": 0}, "on_each_pair's_order": {"agree": 1, "disagree": 0}, "mean_difference": 0.14, "mean_absolute_difference_as_percent_of_the_mean_size": 15.0, "mean_absolute_difference_in_changes_between_members_as_percent_of_their_mean_size": 4.4}, "RPBE against r²SCAN+rVV10": {"on_each_member's_sign": {"agree": 2, "disagree": 0}, "on_each_pair's_order": {"agree": 1, "disagree": 0}, "mean_difference": 0.525, "mean_absolute_difference_as_percent_of_the_mean_size": 56.1, "mean_absolute_difference_in_changes_between_members_as_percent_of_their_mean_size": 2.2}}}]}